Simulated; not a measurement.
{"formula": "Ti2SnC", "space_group": "P6_3/mmc", "property": "the elastic constants, and the bulk, shear and Young's moduli", "method": {"name": "small strains, starting from the crystal as relaxed in PBE+D3", "program": "our DFT code", "run_in": "PBE+D3", "as_run": ["Our DFT code strained the relaxed crystal, in PBE+D3."], "in_general": "The cell is strained slightly along each independent direction, its atoms are relaxed, and the elastic constants are read from the stresses, in the ground state's own method and magnetic order. The moduli are Hill's means for a dense polycrystal at 0 K. They say how a perfect crystal gives at first, and nothing of when it yields or breaks. Our DFT code, VASP or ABINIT gives the forces and stresses, and our own scripts fit the constants to them. Outside our DFT code they also relax the atoms, and they correct VASP's stress for its cutoff."}, "notes": ["Our DFT code strained the relaxed crystal, in PBE+D3."], "structure": {"cell": {"a": 3.134, "c": 13.628}, "sites": [["Ti", "4f", "1/3", "2/3", 0.5815], ["Sn", "2c", "1/3", "2/3", 0.25], ["C", "2a", 0, 0, 0]], "relaxed_in": "PBE+D3", "starting_structure": "a calculated one from the Materials Project"}, "values": {"bulk_modulus_in_GPa": 150, "shear_modulus_in_GPa": 104, "Young's_modulus_in_GPa": 253}, "notes_on_the_results": {"notes": ["Elastic constants in GPa (atoms relaxed under strains of about 2%, x along a and y in the plane of a and b): C₁₁ = 283, C₁₂ = 84.9, C₁₃ = 81.6, C₃₃ = 285, C₄₄ = 110.", "A polycrystal, by Hill's mean: bulk modulus 150 GPa, shear modulus 104 GPa, Young's modulus 253 GPa, Poisson's ratio 0.22."]}, "run_times": {"this_calculation": ["Our DFT code, PBE+D3 relaxation in a fixed cell for the elastic constants, 4 runs (8 atoms, 2,420 k-points): from 19 s (3 steps) to 43 s (5 steps) on 16 vCPUs, summing to 2.0 min."]}}